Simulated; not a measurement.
{"series": "Decomposition of Rh(EtCp)(L) in the gas", "what_changes": "the ligand L", "about": "These values are gathered from the members' own records, and the series may have further members that aren't given here. A pair of members is compared in the methods that have both. The methods disagree on it if two put it in opposite orders, each by more than any stated margin, and it's otherwise too close to tell if one is within that margin. Signs are counted likewise. A percentage is null where the mean size is within the margin. Agreement between methods doesn't show that they're right.", "quantities": [{"quantity": "log10 of the forward rate per second of the first step of decomposition, or of a ceiling on it, at 300 °C", "methods_and_checks": ["Single points in Gaussian bases in the DFT code, on PBE0-D3(BJ) structures, for the single steps that a search with the learned potential OrbMol-v2 found likeliest. Saddles have transition-state theory's rates, and bonds that break without one a ceiling, from rejoining at every collision. The rates are for 10 Pa of the vapour in 100 Pa of N2, and are forward ones alone, so less is lost where the products rejoin. Surfaces, chains and routes of several steps aren't counted, and can be far faster. Against 5 measured rates of silanes' and aluminium alkyls' eliminations at high pressure, the rates were off by a mean factor of 18.1 in ωB97M-V, 19.8 in PBE0-D3(BJ) and 86.0 in r²SCAN-D4. As free-energy barriers, in ωB97M-V, 8 differences between them of over 0.2 eV (0.68 on average) were 29% off, and 100% had the right sign. So ωB97M-V missed our pass mark (tenfold, with differences under 50% off and 85% right in sign). No transition metal's rate was checked, nor the slowing at low pressure."], "members": [{"member": "Rh(EtCp)(chd)", "note": "In ωB97M-V at 300 °C the fastest is Rh(EtCp)(chd) → Rh(EtCp) + chd, which has only a ceiling. It's for single molecules, with no oligomer counted. Its own record has doubts.", "ωB97M-V": -7.1, "PBE0-D3(BJ)": -8.9, "r²SCAN-D4": -10.7, "ωB97M(2)": -13.0, "CCSD(T)": -11.8}, {"member": "Rh(EtCp)(cod)", "note": "In ωB97M-V at 300 °C the fastest is Rh(EtCp)(cod) → Rh(EtCp) + cod, which has only a ceiling. It's for single molecules, with no oligomer counted. Its own record has doubts.", "ωB97M-V": -9.0, "PBE0-D3(BJ)": -10.0, "r²SCAN-D4": -7.2, "ωB97M(2)": -11.7}], "agreement": {"margin": 0.5, "all methods": {"on_each_member's_sign": {"agree": 2, "disagree": 0}, "on_each_pair's_order": {"agree": 0, "disagree": 1}}, "PBE0-D3(BJ) against ωB97M-V": {"on_each_member's_sign": {"agree": 2, "disagree": 0}, "on_each_pair's_order": {"agree": 1, "disagree": 0}, "mean_difference": -1.4, "mean_absolute_difference_as_percent_of_the_mean_size": 17.4, "mean_absolute_difference_in_changes_between_members_as_percent_of_their_mean_size": 42.1}, "r²SCAN-D4 against ωB97M-V": {"on_each_member's_sign": {"agree": 2, "disagree": 0}, "on_each_pair's_order": {"agree": 0, "disagree": 1}, "mean_difference": -0.9, "mean_absolute_difference_as_percent_of_the_mean_size": 33.5, "mean_absolute_difference_in_changes_between_members_as_percent_of_their_mean_size": 284.2}, "ωB97M(2) against ωB97M-V": {"on_each_member's_sign": {"agree": 2, "disagree": 0}, "on_each_pair's_order": {"agree": 0, "disagree": 1}, "mean_difference": -4.3, "mean_absolute_difference_as_percent_of_the_mean_size": 53.4, "mean_absolute_difference_in_changes_between_members_as_percent_of_their_mean_size": 168.4}}}]}